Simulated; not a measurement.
{"formula": "ErOCl", "space_group": "R-3m", "property": "effective masses", "method": {"name": "r²SCAN+rVV10 without spin–orbit coupling or phonons, as the bare bands' conductivity masses, averaged over each edge's carriers at 300 K", "program": "Our DFT code and BoltzTraP2 26.3.1", "known_error": "We have no test with 4f electrons in the core, and in our tests against HSE06 with spin–orbit coupling, r²SCAN's mean masses were 8% off for the electrons of 12 semiconductors and 13% off for the holes of nine, which were mostly too light."}, "notes": ["A carrier's mass is the harmonic mean over directions.", "The distance to the next band is the least at one k-point, among the states within 0.1 eV of the edge.", "Real 4f levels, which are left out, can lie within the gap, and then take the place of a band edge.", "Values are capped at 50 mₑ. A heavier mass is only rough, and the interpolation's noise can make it far too light.", "Coordinates of k are in the reciprocal axes of the conventional cell.", "The remaining notes are on the crystal's structure and ground state.", "Er is calculated as trivalent, with its 4f electrons held in the core, so their moment and levels are left out. Its PAW file is pslibrary's, regenerated with an added f projector that was set by agreement with VASP.", "The gap in r²SCAN+rVV10 is usually too narrow, but the 4f levels that are left out, above all Pr's and Tb's, can really lie inside a wide gap, and make the real one narrower still."], "caution": "The crystal's structure or ground state is in some doubt; see the notes after the results.", "values": {"electron_mass_mₑ": 1.3, "electron_masses_by_direction_mₑ": {"in the ab plane": 0.85, "along c": "over 50"}, "electron_density_of_states_mass_mₑ": 3.9, "effective_density_of_conduction_states_at_300_K_per_cm3": 2e+20, "conduction_bottom_at": "near k = (0.33, 0.33, 0.5)", "distance_to_the_next_conduction_band_eV": 1.63, "hole_mass_mₑ": 2.6, "hole_masses_by_direction_mₑ": {"in the ab plane": 3.4, "along c": 1.7}, "hole_density_of_states_mass_mₑ": 4.5, "effective_density_of_valence_states_at_300_K_per_cm3": 2.4e+20, "valence_top_at": "Γ", "distance_to_the_next_valence_band_eV": 0.3}, "structure": {"cell": {"a": 3.725, "c": 27.746}, "sites": [["Er", "6c", 0, 0, 0.2173], ["O", "6c", 0, 0, 0.1366], ["Cl", "6c", 0, 0, 0.3875]], "relaxed_in": "r²SCAN+rVV10", "starting_structure": "a calculated one from the Open Quantum Materials Database"}, "ground_state": {"method": "r²SCAN+rVV10", "program": "our DFT code", "energy_above_hull_meV_per_atom": 0, "magnetic_order_without_4f_moments": "none"}, "notes_on_the_results": {"notes": ["Electrons, whose edge lies at a point near k = (0.33, 0.33, 0.5): 0.85 mₑ in the ab plane and 340 along c, with a harmonic mean of 1.28. Their density-of-states mass, with all bands and valleys, is 3.94 mₑ. At the edge's own wavevector, the next band lies 1.70 eV higher. Among the states within 0.1 eV of the edge, that vertical distance falls to about 1.63 eV.", "The remaining notes are on the crystal's structure and ground state.", "Learned potentials relaxed some other structures of this formula and put them higher, and DFT didn't calculate them, so one may still be lower."]}, "run_times": {"this_property": ["Our DFT code, r²SCAN+rVV10 single point with band energies, 2 runs (6 atoms, 100 k-points): 5 s (bands at 2 k-points) and 8 s (bands at 66 k-points) on 4 vCPUs (Intel Xeon).", "Our DFT code, r²SCAN+rVV10 single point with band energies, 4 runs (6 atoms, 100 k-points): from 6 s (bands at 245 k-points) to 11 s (bands at 320 k-points) on 16 vCPUs (Intel Xeon), summing to 30 s.", "BoltzTraP2, band interpolation and Boltzmann transport (6 atoms, 6 bands, 523 irreducible k-points): 8 s on 4 vCPUs (AMD EPYC).", "Together these used 9.4 vCPU-minutes."]}}